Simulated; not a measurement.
{"property": "core-level binding energies and their shifts (XPS)", "surface": "bare Cu(111)", "species": "What this step leaves on the surface.", "step": "Dissociative adsorption, on bare Cu(111): W(CO)₆ dissociates at its bond to CO", "equation": "W(CO)₆ → W(CO)₅* + CO*", "notation": "A star marks what is bound to the surface. CO is carbonyl.", "molecules": ["W(CO)₆, hexacarbonyltungsten"], "structure_from": "r²SCAN+rVV10 in our DFT code relaxed it, after a search with a learned potential. In that functional the step's energy is -1.82 eV, where a negative one is downhill. That doesn't show that the step occurs, and the product may have lower forms.", "series": ["Core levels after a step on several surfaces: W(CO)₆ dissociates at its bond to CO, changing the surface", "Core levels after a step on bare Cu(111): M(CO)₆ dissociates at its bond to CO, changing the central atom M", "Core levels after a step on bare Cu(111): WL₆ dissociates at its bond to L, changing the ligand L", "Core levels after a step on bare Cu(111): W(CO)₆ loses one CO after another, the first as it arrives from the gas, changing the number of ligands already lost"], "slab": "The slab was cut from the bulk crystal, with 4 atomic layers. The lowest 2 are held at the bulk's places. Here its cell has 64 Cu, W, 6 C and 6 O in all, on 0.88 nm², which makes 1.14 of the added species per nm².", "definition": "A binding energy is the energy that takes one electron out of that atom's core shell, with the other electrons relaxed and the nuclei held, as in the main line of an X-ray photoelectron spectrum (XPS). It counts from the Fermi level. For a shift from a gas, the clean face's work function is added. A shift is this line less the other, so that a positive one is a higher binding energy. Its initial-state part is the change in the depth of the shell's Kohn–Sham level without a hole, and its final-state part is the rest, which is negative where the hole is better screened. Satellites, multiplets and vibrations are left out.", "method": "Plane-wave PAW DFT in VASP 6.6.1, in r²SCAN, RPBE and PBEsol, all on that one structure, with a cutoff of 450 eV, real-space projectors, Gaussian smearing of 0.15 eV, a shifted 4×4 mesh, and the Coulomb kernel cut off across the vacuum. The PAW files are Cu, W_sv_GW, C and O. Each energy is the difference of two self-consistent total energies, with and without the hole (ΔSCF). The hole is spherical and has no spin, and the rest of the core is frozen. The runs have no spin. The electron goes to the Fermi level. Our own classical correction, for a charge and its mirror image with the calculated dipole, takes out the repulsion of the hole's periodic images. Charges are Bader's, from critic2, and count the hole's own. They're only a rough guide to a shift, since a hole makes its atom's basin swell, and the border between two atoms of one element moves easily. So a species' gain of Bader electrons overstates what the hole draws from the slab, most of all where its atom is bonded to the surface. A bond here is a distance within about 0.4 Å of the sum of two covalent radii.", "scale": "The calculation gives only differences, so each functional is made to match one measured line of each element, which no shift depends on: W 4f7/2 at 31.4 eV from the Fermi level in tungsten (as given by the X-Ray Data Booklet); C 1s at 290.84 eV in CH4 gas (as given by Wang and Chong, 2025); O 1s at 539.9 eV in H2O gas (as given by Ozaki et al., 2016); Cu 2p3/2 at 932.7 eV from the Fermi level in copper (as given by the X-Ray Data Booklet).", "known_errors": "Our lab check was on faces of metals, clean and with atoms or small molecules. r²SCAN missed 19 measured shifts of the substrate's own top atoms by 0.07 eV on average, or 20% of their mean size (RPBE by 0.06 eV and PBEsol by 0.06 eV), and by 0.1 at most, and had the right sign in 15 of the 15 of 0.2 eV or more. It missed 34 binding energies by 0.20 eV on average, or 0.05% (RPBE by 0.26 eV and PBEsol by 0.27 eV), and by 0.7 at most. In a change of those from one species or surface to another it missed by 0.29 eV, or 23% of the changes' mean size. That met our own marks. It had no case like this one, with such a species on this sort of substrate, so these values' errors may be larger. A transition metal's own line in a compound is less sure: r²SCAN missed 6 measured shifts of Ti, Cr, Fe and Co between gases by 0.45 eV on average, or 18% (HSE06 by 0.30 eV). The scale of W is set in a metallic crystal, and carries over to other materials less well. On such scales r²SCAN's binding energies of gases were off from measurements by -0.1 to +0.1 eV for Sn, -1.2 to -0.3 eV for Ti, -1.1 to -0.3 eV for Cr, +0.3 to +0.4 eV for Fe and +0.2 to +0.9 eV for Co (at most 0.3%), and no other element was tested. A distance between such a line and another element's has that error too, and shifts between like compounds should be surer. On the molecules by which we chose the PAW files, r²SCAN's shifts differed on average from those of all-electron PySCF, whose whole core relaxes, by 0.07 eV for W (1%; 4 molecules; 0.03 eV in the final-state part alone), 0.05 eV for C (1%; 10 molecules; 0.03 eV in the final-state part alone), 0.03 eV for O (2%; 8 molecules; 0.05 eV in the final-state part alone) and 0.09 eV for Cu (16%; 3 molecules; 0.10 eV in the final-state part alone). In tests on Al, Cu or Ru, a line moved by 0.02 eV on average and 0.07 at most with the holes twice as far apart, at the same coverage (6 holes, in PBEsol); by 0.01 eV on average and 0.02 at most with a finer k-mesh (6 holes, in PBEsol); by 0.04 eV on average and 0.14 at most with a cutoff of 600 eV and exact projectors (6 holes, in r²SCAN). At the top of a tall species the holes' distance moved one by 0.11 eV. No thicker slab of a metal was tested. No shift of a surface species from a free molecule was checked against measurements, and such a one also has the error of the face's vacuum level. The lines are for this coverage, and include the field of the species in the other cells. In three PBEsol tests outside metals, a quarter of the coverage moved a line by 0.14 to 0.37 eV, or 14 to 27% of the species' change to the vacuum level. A line also depends on its structure: bonds 0.02 Å shorter moved one molecule's Hf 4f by 0.22 eV.", "substrate": {"about": "Its own lines are of a hole in a supercell of 64 atoms of the bulk crystal, at the slab's calculated lattice. The scales' crystals have lattices of their own, so even a pure metal's line can differ a little from the one that sets its scale.", "binding_energy_eV": {"Cu 2p3/2": {"r²SCAN": 932.8, "RPBE": 932.81, "PBEsol": 932.81}}, "clean_face's_work_function_eV": {"r²SCAN": 4.85, "RPBE": 4.61, "PBEsol": 4.92}, "work_function_with_the_species_in_r²SCAN_eV": 5.29}, "lines": [{"line": "W 4f7/2", "atom": "W1", "which_is": "W in C5O5W, bonded to 5 C, and to 2 Cu of the surface", "atoms_like_it_with_itself": 1, "bond_lengths_ang": {"C": [1.99, 2.05, 2.05, 2.06, 2.06], "surface Cu": [2.67, 2.68]}, "height_over_the_clean_face's_outermost_heavy_atom_ang": 2.3, "binding_energy_eV": {"r²SCAN": 31.27, "RPBE": 31.29, "PBEsol": 31.23}, "in_r²SCAN": {"bader_charge_without_and_with_the_hole_e": [1.41, 1.07], "species'_gain_of_bader_electrons_with_the_hole": 0.88, "correction_for_the_hole's_images_already_included_eV": -0.02}}, {"line": "C 1s", "atom": "C2", "which_is": "C in CO, bonded to O, and to 3 Cu of the surface", "atoms_like_it_with_itself": 1, "bond_lengths_ang": {"O": [1.16], "surface Cu": [2.02, 2.02, 2.04]}, "height_over_the_clean_face's_outermost_heavy_atom_ang": 1.5, "binding_energy_eV": {"r²SCAN": 285.61, "RPBE": 285.51, "PBEsol": 285.75}, "in_r²SCAN": {"bader_charge_without_and_with_the_hole_e": [0.72, 0.03], "species'_gain_of_bader_electrons_with_the_hole": 1.17, "correction_for_the_hole's_images_already_included_eV": 0.0}}, {"line": "O 1s", "atom": "O3", "which_is": "O in CO, bonded to C", "atoms_like_it_with_itself": 1, "bond_lengths_ang": {"C": [1.16]}, "height_over_the_clean_face's_outermost_heavy_atom_ang": 2.6, "binding_energy_eV": {"r²SCAN": 531.34, "RPBE": 531.32, "PBEsol": 531.42}, "in_r²SCAN": {"bader_charge_without_and_with_the_hole_e": [-1.06, -0.72], "species'_gain_of_bader_electrons_with_the_hole": 1.02, "correction_for_the_hole's_images_already_included_eV": 0.0}}, {"line": "C 1s", "atom": "C4", "which_is": "C in C5O5W, bonded to O and W, and to Cu of the surface", "atoms_like_it_with_itself": 2, "bond_lengths_ang": {"O": [1.15], "W": [2.06], "surface Cu": [2.45]}, "height_over_the_clean_face's_outermost_heavy_atom_ang": 2.6, "binding_energy_eV": {"r²SCAN": 285.97, "RPBE": 285.82, "PBEsol": 286.02}, "in_r²SCAN": {"bader_charge_without_and_with_the_hole_e": [0.78, 0.14], "species'_gain_of_bader_electrons_with_the_hole": 0.89, "correction_for_the_hole's_images_already_included_eV": -0.01}}, {"line": "C 1s", "atom": "C5", "which_is": "C in C5O5W, bonded to O and W", "atoms_like_it_with_itself": 3, "bond_lengths_ang": {"O": [1.15], "W": [2.05]}, "height_over_the_clean_face's_outermost_heavy_atom_ang": 2.5, "binding_energy_eV": {"r²SCAN": 286.01, "RPBE": 285.84, "PBEsol": 286.04}, "in_r²SCAN": {"bader_charge_without_and_with_the_hole_e": [0.81, 0.17], "species'_gain_of_bader_electrons_with_the_hole": 0.89, "correction_for_the_hole's_images_already_included_eV": -0.01}}, {"line": "O 1s", "atom": "O6", "which_is": "O in C5O5W, bonded to C", "atoms_like_it_with_itself": 5, "bond_lengths_ang": {"C": [1.15]}, "height_over_the_clean_face's_outermost_heavy_atom_ang": 2.8, "binding_energy_eV": {"r²SCAN": 532.29, "RPBE": 532.23, "PBEsol": 532.3}, "in_r²SCAN": {"bader_charge_without_and_with_the_hole_e": [-1.15, -0.74], "species'_gain_of_bader_electrons_with_the_hole": 0.79, "range_of_the_like_atoms'_initial-state_shifts_from_this_one_eV": [-0.06, 0.06], "correction_for_the_hole's_images_already_included_eV": -0.02}}, {"line": "Cu 2p3/2", "atom": "Cu7", "which_is": "surface Cu bonded to 9 Cu, and to W of the species", "atoms_like_it_with_itself": 2, "bond_lengths_ang": {"Cu": "2.47 to 2.66", "species W": [2.68]}, "height_over_the_clean_face's_outermost_heavy_atom_ang": 0.0, "binding_energy_eV": {"r²SCAN": 932.75, "RPBE": 932.76, "PBEsol": 932.75}, "shifts": [{"from": "the substrate's own line", "eV": {"r²SCAN": -0.05, "RPBE": -0.05, "PBEsol": -0.06}, "initial-state_part_in_r²SCAN_eV": -0.05, "final-state_part_in_r²SCAN_eV": 0.0}], "in_r²SCAN": {"bader_charge_without_and_with_the_hole_e": [-0.06, 0.45], "correction_for_the_hole's_images_already_included_eV": 0.0}}, {"line": "Cu 2p3/2", "atom": "Cu8", "which_is": "surface Cu bonded to 9 Cu, and to C of the species", "atoms_like_it_with_itself": 2, "bond_lengths_ang": {"Cu": "2.49 to 2.62", "species C": [2.45]}, "height_over_the_clean_face's_outermost_heavy_atom_ang": 0.2, "binding_energy_eV": {"r²SCAN": 932.66, "RPBE": 932.65, "PBEsol": 932.65}, "shifts": [{"from": "the substrate's own line", "eV": {"r²SCAN": -0.15, "RPBE": -0.16, "PBEsol": -0.16}, "initial-state_part_in_r²SCAN_eV": -0.2, "final-state_part_in_r²SCAN_eV": 0.05}], "in_r²SCAN": {"bader_charge_without_and_with_the_hole_e": [0.06, 0.55], "correction_for_the_hole's_images_already_included_eV": 0.0}}, {"line": "Cu 2p3/2", "atom": "Cu9", "which_is": "surface Cu bonded to 9 Cu, and to C of the species", "atoms_like_it_with_itself": 3, "bond_lengths_ang": {"Cu": "2.50 to 2.56", "species C": [2.02]}, "height_over_the_clean_face's_outermost_heavy_atom_ang": 0.1, "binding_energy_eV": {"r²SCAN": 933.0, "RPBE": 933.0, "PBEsol": 933.0}, "shifts": [{"from": "the substrate's own line", "eV": {"r²SCAN": 0.2, "RPBE": 0.19, "PBEsol": 0.19}, "initial-state_part_in_r²SCAN_eV": 0.25, "final-state_part_in_r²SCAN_eV": -0.05}], "in_r²SCAN": {"bader_charge_without_and_with_the_hole_e": [0.1, 0.57], "correction_for_the_hole's_images_already_included_eV": 0.0}}], "agreement_of_the_functionals": {"shifts_whose_sign_they_agree_on": 2, "shifts_whose_sign_they_disagree_on": 0, "other_shifts_within_0.1_eV_of_zero_in_one_or_more": 1, "their_mean_span": "0.01 eV, or 8% of the shifts' mean size"}, "clean_face's_top_atoms'_binding_energies_in_r²SCAN_eV": ["Cu bonded to 9 Cu, 0.0 Å deep: 932.48", "Cu bonded to 12 Cu, 2.0 Å deep: 932.77"], "structure": {"about": "In Å, with z along the outward normal. The atoms with lines are numbered, and the rest of the species and the slab's nearest atoms follow.", "cell_ang": [[10.07, 0.0, 0.0], [-5.035, 8.721, 0.0], [0.0, 0.0, 22.0]], "atoms": ["W1 0.00 0.00 0.00", "C2 -1.28 5.81 -0.86", "O3 -1.34 5.84 0.31", "C4 -0.01 2.04 0.29", "C5 2.03 0.09 0.21", "O6 -3.14 -0.01 0.53", "Cu7 -1.35 0.02 -2.31", "Cu8 -0.02 2.12 -2.16", "Cu9 -1.28 4.35 -2.25", "C -2.03 -0.02 0.22", "O 0.01 3.10 0.73", "C 0.06 -2.04 0.25", "O 0.11 -3.12 0.65", "O 3.14 0.17 0.52", "C -0.01 -0.03 1.99", "O -0.01 -0.05 3.14", "Cu -0.02 6.55 -2.25", "Cu -2.53 6.55 -2.29", "Cu -0.03 -2.09 -2.17", "Cu -2.54 0.74 -4.36", "Cu -3.83 0.02 -2.35", "Cu 1.31 0.03 -2.33", "Cu -1.28 -1.44 -4.34", "Cu -1.26 2.92 -4.30", "Cu -2.57 2.21 -2.33", "Cu -2.56 -2.18 -2.34", "Cu -0.02 0.73 -4.33", "Cu 1.25 4.35 -2.33", "Cu -3.82 4.38 -2.33", "Cu 2.52 2.22 -2.34", "Cu -2.53 5.10 -4.36", "Cu -0.02 5.10 -4.36", "Cu 1.22 2.90 -4.33", "Cu -6.28 0.04 -2.36", "Cu -1.28 -4.33 -2.32", "Cu -3.81 -1.45 -4.34", "Cu -3.79 2.93 -4.36"]}, "run_times": ["the ground state of a slab in VASP, in PBEsol and then RPBE and then r²SCAN (77 atoms): 1,923 s on 16 vCPUs (AMD EPYC).", "a core hole of a slab in VASP, in PBEsol and then RPBE and then r²SCAN, 9 runs (77 atoms): 2,153 to 3,331 s each on 16 vCPUs (AMD EPYC, Intel Xeon)."]}